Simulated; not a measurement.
{"formula": "SnSe", "space_group": "Pnma", "property": "the electronic and static permittivities, Born charges and optical vibrations at Γ", "method": {"name": "the dielectric response, starting from the crystal as relaxed in LDA", "program": "our DFT code", "run_in": "LDA", "as_run": ["Our DFT code calculated the response to a field and the vibrations at Γ by perturbation theory in LDA, for the relaxed crystal. The k-mesh may be coarse for the vibrations. It wasn't refined further, since a small error in their forces would change the static permittivity by under 4%."], "by_quantity": ["birefringence: LDA, of the electrons alone, at long wavelengths; in size", "refractive index: LDA, of the electrons alone, at long wavelengths"], "in_general": "Perturbation theory gives the electronic permittivity and, except in most magnets, the Born charges. Where it can't take the ground state's functional, another stands in. Harmonic vibrations give the ions' part. Against measurements, r²SCAN's electronic permittivity was typically 5% off (HSE06's 2%), at worst 31% high or 66% low, and the top frequency 3%. Across 120 crystals, r²SCAN's static permittivity was typically 4% off below 20, and 21% above. Our DFT code gives the electrons' response and force constants. A repeat uses VASP. Our own scripts take slopes where runs give only forces or Berry phases, impose symmetry and sum rules, find the modes, and apply Gonze and Lee's formulas.", "caveats": ["In our tests r²SCAN's ε∞ was 7% above measurement in GaAs, but 29% in Cu₂O, whose band edge has d states."]}, "notes": ["Our DFT code calculated the response to a field and the vibrations at Γ by perturbation theory in LDA, for the relaxed crystal. The k-mesh may be coarse for the vibrations. It wasn't refined further, since a small error in their forces would change the static permittivity by under 4%."], "caution": "Some of these results are doubtful; see the notes after them.", "structure": {"cell": {"a": 11.319, "b": 4.117, "c": 4.315}, "sites": [["Sn", "4c", 0.1174, 0.25, 0.0944], ["Se", "4c", 0.3577, 0.25, 0.0245]], "relaxed_in": "LDA", "starting_structure": "a calculated one from the Materials Project"}, "values": {"electronic_permittivity": 26.04, "static_permittivity": 59.7, "refractive_index": 5.103, "birefringence": 0.772, "lowest_optical_vibration_at_Γ_in_cm⁻¹": 32, "highest_vibration_at_Γ_without_the_longitudinal_shift_in_cm⁻¹": 181, "highest_vibration_at_Γ_with_the_longitudinal_shift_in_cm⁻¹": 181}, "notes_on_the_results": {"notes": ["Electronic permittivity ε∞, with the ions held: 22.35 along a, 30.25 along b and 25.53 along c, with a mean of 26.04. Well below the gap and above the vibrations, the mean gives a refractive index of 5.103, and the birefringence is 0.772. Light that passes straight through the layers has indices of 5.053 and 5.500, which differ by 0.447. In LDA, whose gaps are usually too narrow, the least direct gap is only 0.40 eV, so the index and the figures that follow from it may be too large. In our tests r²SCAN's ε∞ was 7% above measurement in GaAs, but 29% in Cu₂O, whose band edge has d states.", "Born charges in e, as means over directions: Sn +4.24 (principal values +3.70, +4.27 and +4.75), Se −4.24 (principal values −4.75, −4.51 and −3.47).", "Static permittivity, with the ions free and the cell held: 42.8 along a, 84.1 along b and 52.3 along c, with a mean of 59.7. For a field straight across the layers it is 42.8. Of the 33.7 that the ions add to the mean, 18.0 comes from the vibration at 93 cm⁻¹ (kinetic energy 60% Se and 40% Sn), 7.43 from that at 119 cm⁻¹ (58% Se and 42% Sn) and 6.29 from that at 127 cm⁻¹ (61% Se and 39% Sn). The lowest vibration that adds 0.1 or more is at 52 cm⁻¹ (78% Sn and 22% Se), and adds 0.32. The polar vibrations' mean frequency, weighted by what each adds and taken over inverse squares, is 100 cm⁻¹.", "Optical vibrations at Γ, without the longitudinal shift, run from 32 to 181 cm⁻¹, and number 21. The lowest one's kinetic energy is 76% Sn and 24% Se, and the highest one's 63% Se and 37% Sn. With the field that a long polar wave brings, the polar vibrations reach 175 cm⁻¹ at most, so the highest frequency is still the 181 of one that isn't polar."], "on_the_method": {"caveats": ["In LDA, whose gaps are usually too narrow, the least direct gap is only 0.40 eV, so the index and the figures that follow from it may be too large."]}}, "run_times": {"this_calculation": ["Our DFT code, LDA DFPT Γ-point phonons, permittivity and Born charges with their ground state (8 atoms, 196 k-points, 2,880-point k-mesh for the field's response in a reduced basis): 4.8 min on 16 vCPUs (Intel Xeon)."]}}